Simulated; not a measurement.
{"formula": "RbPuSe4", "space_group": "P4/nbm", "property": "magnetic ordering temperature, exchange couplings and magnons", "method": {"name": "r²SCAN+rVV10 fit to collinear orders' energies, with a classical Monte Carlo", "program": "The DFT code and UppASD 6.0.2", "known_error": "Our tests had too few crystals with such spins to give its error."}, "notes": ["These values belong to the calculated collinear order, which may well not be the real one, and another order would have others.", "The couplings are from the energies of collinear orders, with the relaxed crystal held. 13 runs were made, in cells of up to 24 atoms. The k-meshes have 32 to 64 points. The order's distortion, which is averaged out of the structure, is left out of these runs too. It lowers the calculated order, so the model can understate that order's stability and its ordering temperature.", "The Curie–Weiss temperature is much rougher than an ordering temperature, and can have the wrong sign where couplings compete.", "With the same couplings, quantum spins S would have mean-field and Curie–Weiss temperatures (S + 1)/S times as large as these classical ones.", "The remaining notes are on the crystal's structure and ground state.", "A partly filled 5f shell has several states in r²SCAN, and a calculation can end in one that is up to 0.1 eV per atom above the lowest, with another gap and another ranking of the magnetic orders.", "r²SCAN puts the filled 5f levels of plutonium too high and the empty ones too low, so the real gap may be much wider than r²SCAN's.", "The ground state's band edges weren't searched for again with spin–orbit coupling, so its gap with that may be too wide. The ground state's two gaps alone don't show whether spin–orbit coupling has inverted the bands.", "With spin–orbit coupling a gap in r²SCAN+rVV10 is usually too narrow, unless the bands are inverted, so it needn't be nearer the real one than the gap without.", "r²SCAN+rVV10 can choose the wrong magnetic order, or give one to a crystal that really has none."], "caution": "Some of these results are doubtful; see the notes after them.", "values": {"neel_temperature_K": null}, "structure": {"origin_choice": 2, "cell": {"a": 6.322, "c": 8.553}, "sites": [["Rb", "2a", 0.25, 0.25, 0], ["Pu", "2b", 0.25, 0.25, 0.5], ["Se", "8m", 0.1158, 0.8842, 0.296]], "relaxed_in": "r²SCAN+rVV10", "starting_structure": "a calculated one from the Alexandria database"}, "ground_state": {"method": "r²SCAN+rVV10", "program": "dft", "energy_above_hull_meV_per_atom": 11, "magnetic_order": "antiferromagnetic"}, "notes_on_the_results": {"notes": ["The fit is too poor for any of the figures below to be given as a value. Such a misfit comes from couplings of more than two spins, from orbitals that are filled differently in different orders, or from longer couplings than could be fitted.", "They are fitted to E = −Σ J e·e over pairs of unit vectors, so a positive J favours parallel spins. There are 4 couplings, out to 8.9 Å, which take in those of longer bonds. Of the couplings, 2 are too small to tell from none, and taken as none. The fit misses the energies by 28 meV per spin, where those energies span 200 meV per spin. The spins are Pu 5.0 μB, by the orders' net moments. Spin–orbit coupling is left out, and the functional describes the f moments of Pu badly, so what follows may be far from the truth.", "The chief couplings in meV, each with the first atom's number of such neighbours and how their spins lie: Pu–Pu +35.7 (4 at 4.47 Å, half opposed), −22.6 (4 at 8.94 Å, opposed).", "All of one atom's couplings add up to: Pu +90.6 meV. In such a sum each counts as positive where it favours this order. In the model, parallel spins lie 19 meV per spin above this order, with the structure held.", "Cooled in UppASD, the model ends in a spiral or canted state, 14 meV per spin below this order. That gain is 23.7% of the cooled state's energy. In that state the Pu–Pu pairs at 4.47 Å that are opposed in this order have a mean cosine of +0.38, and the Pu–Pu pairs at 4.47 Å that are parallel in this order have a mean cosine of +0.38. The gain is under twice what the fit misses its own energies by, so it doesn't show which state is really lower.", "In a classical Monte Carlo (UppASD) the cooled state orders at 167 K, against 452 K in mean field. That state isn't the collinear order that was calculated. In one direction its order has next to no stiffness, since its layers or chains are hardly coupled or since couplings cancel, and a lone layer or chain of such spins never quite orders. So the Monte Carlo's figure is only an estimate: the temperature at which the order spreads across the finite sample that was simulated, or across one of its layers. Whether and where the real crystal orders would depend on its anisotropy and on quantum fluctuations, which are left out. The Curie–Weiss temperature is +203 K for these classical spins.", "The remaining notes are on the crystal's structure and ground state.", "The ground state's moments on plutonium are the spins alone, without the orbital moments that spin–orbit coupling brings. The real moments on plutonium, and their order, may be quite different, or they may vanish.", "In its magnetic order, a distortion shifts atoms by up to 0.02 Å, which is averaged out in the structure that is given."]}, "run_times": {"this_property": ["r²SCAN+rVV10 single point, 11 runs (24 atoms, spin-polarised): from 38 s (32 k-points) to 6.6 min (36 k-points) on 16 vCPUs (Intel Xeon), summing to 26 min.", "r²SCAN+rVV10 single point, 2 runs (12 atoms, 64 k-points, spin-polarised): 83 s to 1.7 min each on 4 vCPUs (Intel Xeon).", "UppASD, classical Heisenberg Monte Carlo temperature scan with the model's ground state (4 spins and 16 couplings per cell, supercells of some thousands of spins): 78 s on 16 vCPUs (AMD EPYC).", "Together these used 7.4 vCPU-hours."]}}